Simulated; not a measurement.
{"material": "amorphous SiO₂/largely crystalline HfO₂ with an oxide layer of 75% Sr and 25% Mo", "family": "dipole layers between amorphous silica and largely crystalline hafnia", "design": {"dopant": "Sr", "codopant": "Mo", "share": 25}, "added_cations_1e14_per_cm2": {"Mo": 1.81, "Sr": 5.44}, "method": "Learned potentials made this structure. NEP89 quenched the two films, and PET-MAD relaxed them, and then, with every mass set to 25 u, melted the middle of the stack at 5000 K, held it at 3200 K for 4.5 ps, cooled it to 1400 K in 9 ps and then to 100 K, and relaxed it. r²SCAN at 500 eV (PAW, Γ point, dipole correction) then relaxed it for up to 12 steps, towards 0.12 eV/Å. Atoms tagged 0 stayed where the potentials put them, and those tagged 2 moved as one body. The undoped stacks' and crystalline oxides' values were calculated beforehand in the DFT code, with the same PAW files. A threshold shift is the vacuum step of a blank, which is the same stack with a layer of HfO₂, less this stack's.", "check_against_measurements": "This method missed its check: for six elements, differences between mean shifts were 0.32 V off, where 0.25 was allowed and predicting no change gives 0.44. That supports a large change's direction, and not its size. The other quantities are unchecked. No measured shift was compared for Mo. Measured with Sr alone, in other stacks: the most negative of five caps of unknown dose (Kirsch et al., Applied Physics Letters, 2008), whose shifts were 0.25 to 0.6 V in size (Sivasubramani et al., VLSI Symposium 2007).", "limits": "There is no silicon channel, gate metal or fixed charge, and the layer was put at the interface by hand. The potentials have no explicit long-range electrostatics. PET-MAD's energies favour large dipoles more than r²SCAN's do, so it probably exaggerates differences between layers. The slab's free faces can set its gap. The melt's height is fixed by an assumed volume for each oxide, which the added thickness mostly repeats.", "note": "This is one small glass. Its step scatters from glass to glass by 0.6 to 1.2 V, depending on the layer, so only the mean of many is a prediction. A state's shares are as the DFT code divides it among the atoms, and another division would give other shares.", "zero_of_the_shifts": "The blank only adds HfO₂ to HfO₂, which should shift nothing, yet its vacuum step lies 0.26 ± 0.05 V from that of the stack with no layer, for an unknown cause. So the zero of these shifts is unsure by about that much, and those from the blank were mostly more negative than the measured ones.", "threshold_shift_of_all_cells_V": {"mean": -0.851, "standard_error": 0.081, "cells": 127, "mean_from_the_stack_with_no_layer": -0.588}, "r2SCAN": {"vacuum_step_hafnia_less_silica_eV": -1.162, "slab_gap_eV": 2.799, "highest_filled_state_shares": {"Si": 0.0, "O": 0.93, "Hf": 0.04, "Sr": 0.02, "Mo": 0.01}, "lowest_empty_state_shares": {"Si": 0.01, "O": 0.37, "Hf": 0.02, "Sr": 0.01, "Mo": 0.59}, "threshold_shift_V": -0.812, "largest_force_left_eV_per_angstrom": 0.042, "dopants": {"Mo": {"effective_coordination_number": 4.07, "oxygen_bond_angstrom": 1.811, "share_of_its_oxygens_on_Si": 0.11, "share_of_its_oxygens_on_Hf": 0.44}, "Sr": {"effective_coordination_number": 5.74, "oxygen_bond_angstrom": 2.526, "share_of_its_oxygens_on_Si": 0.48, "share_of_its_oxygens_on_Hf": 0.41}}, "Si_O_Si_bridges": 46, "oxygens_on_one_Si": 5, "O_O_bonds": 0}, "structure_from_the_learned_potentials": {"cell_angstrom": [10.5, 10.5, 29.0], "elements": "Si Si O O O Si O Si Si O O Si O O Si O O O O O O Si O O Si Si Si Si O O O Si O O O O Si O Si O O O O O Si O O O Si O O Si O Si O O Si O O O Si O Si O O O O O Si O Si O O O O Hf O Hf O Hf O O Hf O Hf Hf O O Hf O O O Hf O Hf O Hf O O O Hf O Hf O Hf Hf O Hf O O O O O O O O O O O O Hf O O O O Hf Hf O O Hf O O O Hf Hf Hf O Hf O O Hf O O O O O Sr O O Sr O O Sr O Sr Sr O O Sr Mo O O O Mo", "tags": "01101100010001111011011010111101100111011111110010010011101000001100010021211111222212222112121221111122111221211121212122121212122221222111221111111111111111111111", "positions_angstrom": [[5.265, 9.789, 6.089], [7.567, 5.753, 9.134], [1.158, 6.472, 13.58], [4.364, 3.748, 6.494], [8.659, 5.299, 10.237], [1.685, 6.148, 12.128], [2.082, 4.79, 7.145], [4.171, 7.804, 8.103], [0.012, 1.104, 6.816], [4.821, 1.135, 11.654], [4.382, 6.175, 7.822], [0.307, 8.926, 5.825], [2.952, 1.602, 7.299], [9.691, 1.714, 12.908], [9.034, 8.473, 11.3], [6.752, 1.763, 13.33], [7.045, 6.21, 12.65], [5.263, 8.869, 7.467], [10.256, 3.401, 11.126], [9.801, 9.781, 11.836], [6.665, 4.502, 8.615], [3.727, 8.287, 11.19], [1.794, 2.938, 9.017], [0.81, 10.486, 5.928], [0.102, 0.384, 12.742], [8.231, 9.89, 6.062], [8.592, 6.112, 13.229], [6.513, 7.244, 11.531], [2.932, 5.087, 12.163], [3.578, 9.72, 11.886], [0.596, 0.721, 8.314], [5.883, 2.287, 12.115], [8.95, 4.467, 13.138], [3.448, 6.298, 5.454], [4.139, 8.991, 5.163], [7.4, 8.64, 11.597], [3.111, 0.866, 11.431], [6.621, 2.831, 10.745], [2.056, 1.378, 8.632], [2.373, 7.551, 11.616], [9.277, 8.247, 9.699], [0.354, 10.224, 14.22], [6.559, 6.714, 10.003], [4.95, 3.573, 12.615], [10.173, 4.72, 10.21], [2.82, 2.548, 11.605], [1.498, 8.148, 5.034], [10.365, 4.466, 8.621], [10.104, 3.298, 12.746], [6.758, 9.815, 5.403], [2.825, 8.132, 7.244], [5.79, 3.468, 9.499], [8.307, 6.558, 7.914], [2.994, 7.885, 5.637], [4.004, 8.171, 9.636], [2.835, 0.618, 9.814], [3.737, 3.867, 11.524], [8.932, 0.849, 6.453], [9.381, 7.166, 12.215], [9.318, 9.075, 5.136], [3.603, 5.219, 6.714], [0.397, 2.699, 6.706], [4.455, 2.186, 7.101], [5.073, 0.924, 6.264], [4.456, 4.198, 10.114], [0.748, 5.743, 10.852], [5.297, 2.321, 8.5], [10.45, 8.149, 7.243], [1.056, 3.74, 7.814], [5.015, 7.656, 11.98], [9.045, 8.014, 8.073], [8.076, 9.159, 7.495], [2.066, 5.68, 23.906], [3.784, 9.978, 18.241], [9.062, 5.68, 23.903], [4.01, 0.72, 16.428], [8.957, 3.734, 16.563], [3.786, 6.038, 19.814], [3.826, 0.782, 14.512], [7.354, 0.069, 19.756], [9.055, 2.87, 23.962], [2.061, 0.429, 23.912], [0.313, 1.721, 23.54], [0.317, 0.468, 21.957], [9.27, 3.376, 18.433], [9.068, 9.559, 22.443], [9.067, 0.431, 23.914], [0.312, 3.194, 22.154], [3.814, 6.97, 23.539], [5.664, 6.968, 19.555], [5.256, 9.554, 16.155], [5.563, 8.12, 23.966], [7.242, 5.705, 19.885], [5.559, 0.429, 23.899], [1.926, 8.627, 18.433], [7.322, 0.462, 21.956], [2.065, 4.307, 22.435], [8.822, 6.786, 19.372], [2.146, 4.679, 20.122], [4.982, 4.646, 15.422], [5.458, 3.174, 18.632], [3.534, 2.347, 19.21], [9.059, 4.305, 22.437], [7.3, 5.716, 21.957], [0.283, 6.088, 19.653], [3.989, 0.562, 19.933], [1.932, 9.563, 16.308], [5.557, 4.309, 22.439], [2.066, 2.872, 23.963], [8.722, 1.496, 19.126], [2.064, 8.122, 23.965], [0.39, 10.104, 18.146], [2.022, 10.084, 20.186], [7.153, 9.272, 18.275], [7.318, 8.44, 22.154], [5.89, 1.553, 19.711], [5.559, 5.678, 23.917], [9.124, 9.782, 20.385], [3.802, 0.46, 21.951], [0.478, 7.367, 17.986], [5.565, 9.551, 22.436], [5.556, 2.87, 23.963], [3.516, 7.315, 17.956], [3.815, 8.436, 22.146], [5.485, 9.668, 20.331], [3.809, 1.72, 23.533], [2.183, 3.571, 18.172], [3.811, 3.184, 22.138], [5.45, 4.494, 20.378], [7.313, 6.969, 23.541], [0.317, 8.44, 22.144], [0.318, 5.717, 21.952], [7.306, 3.19, 22.144], [0.102, 0.633, 19.813], [0.317, 6.973, 23.535], [2.066, 9.558, 22.437], [3.818, 5.713, 21.955], [5.345, 8.515, 17.886], [1.6, 0.556, 12.181], [5.786, 6.795, 16.861], [7.309, 1.723, 23.535], [9.069, 8.12, 23.966], [4.099, 4.726, 18.216], [0.37, 4.729, 18.153], [2.615, 2.234, 16.719], [5.454, 2.101, 16.889], [5.732, 10.055, 13.643], [0.812, 3.588, 13.723], [2.491, 5.014, 16.422], [7.109, 3.386, 15.17], [10.44, 1.569, 16.265], [8.7, 6.479, 14.772], [2.272, 8.759, 13.992], [9.142, 4.454, 20.288], [8.528, 7.525, 17.042], [3.001, 3.155, 14.436], [0.655, 2.374, 19.012], [2.047, 7.271, 20.03], [0.194, 5.167, 15.51], [0.181, 10.399, 16.176], [7.222, 4.196, 18.487], [3.708, 7.081, 15.068], [9.132, 9.619, 16.119], [4.151, 5.935, 16.28]]}, "structure_after_r2SCAN": {"cell_angstrom": [10.5, 10.5, 29.0], "elements": "Si Si O O O Si O Si Si O O Si O O Si O O O O O O Si O O Si Si Si Si O O O Si O O O O Si O Si O O O O O Si O O O Si O O Si O Si O O Si O O O Si O Si O O O O O Si O Si O O O O Hf O Hf O Hf O O Hf O Hf Hf O O Hf O O O Hf O Hf O Hf O O O Hf O Hf O Hf Hf O Hf O O O O O O O O O O O O Hf O O O O Hf Hf O O Hf O O O Hf Hf Hf O Hf O O Hf O O O O O Sr O O Sr O O Sr O Sr Sr O O Sr Mo O O O Mo", "tags": "01101100010001111011011010111101100111011111110010010011101000001100010021211111222212222112121221111122111221211121212122121212122221222111221111111111111111111111", "positions_angstrom": [[5.265, 9.789, 6.089], [7.547, 5.765, 9.12], [1.082, 6.449, 13.541], [4.364, 3.748, 6.494], [8.629, 5.312, 10.228], [1.659, 6.098, 12.117], [2.082, 4.79, 7.145], [4.171, 7.804, 8.103], [0.012, 1.104, 6.816], [4.778, 1.084, 11.601], [4.382, 6.175, 7.822], [0.307, 8.926, 5.825], [2.952, 1.602, 7.299], [9.587, 1.701, 12.872], [8.98, 8.47, 11.269], [6.708, 1.651, 13.28], [6.961, 6.197, 12.567], [5.263, 8.869, 7.467], [10.162, 3.362, 11.08], [9.735, 9.79, 11.767], [6.665, 4.502, 8.615], [3.659, 8.285, 11.169], [1.796, 2.938, 9.016], [0.81, 10.486, 5.928], [0.024, 0.395, 12.669], [8.231, 9.89, 6.062], [8.495, 6.101, 13.164], [6.452, 7.261, 11.471], [2.926, 5.057, 12.182], [3.462, 9.703, 11.881], [0.596, 0.721, 8.314], [5.856, 2.209, 12.071], [8.85, 4.461, 13.075], [3.448, 6.298, 5.454], [4.139, 8.991, 5.163], [7.347, 8.645, 11.544], [3.061, 0.857, 11.419], [6.615, 2.79, 10.73], [2.056, 1.378, 8.632], [2.337, 7.495, 11.575], [9.268, 8.233, 9.685], [0.273, 10.209, 14.13], [6.511, 6.735, 9.944], [4.954, 3.507, 12.605], [10.129, 4.7, 10.198], [2.81, 2.541, 11.602], [1.498, 8.148, 5.034], [10.365, 4.466, 8.621], [9.994, 3.28, 12.698], [6.758, 9.815, 5.403], [2.825, 8.132, 7.244], [5.794, 3.464, 9.499], [8.307, 6.558, 7.914], [2.994, 7.885, 5.637], [3.968, 8.197, 9.62], [2.83, 0.609, 9.799], [3.743, 3.85, 11.53], [8.932, 0.849, 6.453], [9.312, 7.162, 12.181], [9.318, 9.075, 5.136], [3.603, 5.219, 6.714], [0.397, 2.699, 6.706], [4.455, 2.186, 7.101], [5.073, 0.924, 6.264], [4.465, 4.199, 10.123], [0.724, 5.683, 10.853], [5.297, 2.321, 8.5], [10.45, 8.149, 7.243], [1.056, 3.74, 7.814], [4.968, 7.687, 11.948], [9.045, 8.014, 8.073], [8.076, 9.159, 7.495], [1.838, 5.597, 23.759], [3.566, 9.894, 18.111], [8.833, 5.597, 23.756], [3.818, 0.622, 16.31], [8.774, 3.698, 16.441], [3.563, 5.948, 19.685], [3.668, 0.706, 14.395], [7.138, -0.004, 19.612], [8.827, 2.788, 23.815], [1.832, 0.347, 23.765], [0.084, 1.639, 23.393], [0.088, 0.385, 21.81], [9.061, 3.286, 18.296], [8.84, 9.476, 22.296], [8.838, 0.348, 23.767], [0.084, 3.111, 22.007], [3.586, 6.887, 23.392], [5.435, 6.884, 19.461], [5.047, 9.447, 16.04], [5.335, 8.037, 23.819], [7.018, 5.612, 19.738], [5.331, 0.346, 23.752], [1.703, 8.535, 18.302], [7.093, 0.38, 21.809], [1.836, 4.224, 22.288], [8.601, 6.7, 19.252], [1.929, 4.582, 19.995], [4.828, 4.56, 15.338], [5.243, 3.087, 18.5], [3.324, 2.276, 19.102], [8.831, 4.222, 22.29], [7.071, 5.633, 21.809], [0.061, 5.992, 19.52], [3.769, 0.481, 19.795], [1.738, 9.482, 16.217], [5.328, 4.227, 22.292], [1.838, 2.789, 23.816], [8.504, 1.402, 18.966], [1.836, 8.039, 23.818], [0.148, 9.996, 18.014], [1.794, 9.989, 20.044], [6.941, 9.204, 18.13], [7.09, 8.357, 22.007], [5.665, 1.465, 19.572], [5.331, 5.595, 23.77], [8.893, 9.698, 20.242], [3.573, 0.378, 21.804], [0.262, 7.272, 17.835], [5.336, 9.468, 22.288], [5.328, 2.787, 23.816], [3.305, 7.228, 17.84], [3.586, 8.354, 21.999], [5.262, 9.58, 20.176], [3.58, 1.638, 23.385], [1.968, 3.46, 18.049], [3.582, 3.101, 21.991], [5.238, 4.401, 20.236], [7.085, 6.886, 23.394], [0.088, 8.357, 21.997], [0.09, 5.634, 21.804], [7.078, 3.107, 21.997], [-0.126, 0.534, 19.674], [0.088, 6.891, 23.387], [1.837, 9.475, 22.29], [3.59, 5.63, 21.808], [5.13, 8.428, 17.796], [1.506, 0.6, 12.096], [5.611, 6.709, 16.791], [7.081, 1.641, 23.388], [8.84, 8.037, 23.819], [3.889, 4.64, 18.093], [0.176, 4.636, 18.031], [2.418, 2.12, 16.614], [5.255, 2.006, 16.763], [5.641, 9.982, 13.602], [0.704, 3.591, 13.661], [2.323, 4.91, 16.288], [6.93, 3.301, 15.082], [10.248, 1.519, 16.161], [8.581, 6.489, 14.7], [2.159, 8.698, 13.94], [8.919, 4.365, 20.14], [8.331, 7.506, 16.935], [2.871, 3.097, 14.364], [0.44, 2.27, 18.881], [1.813, 7.176, 19.896], [0.039, 5.155, 15.449], [-0.006, 10.351, 16.059], [7.006, 4.095, 18.348], [3.573, 6.998, 14.972], [8.94, 9.586, 15.938], [3.983, 5.845, 16.184]]}, "run_times": ["melt and quench of 2 cells with the learned potential PET-MAD, 64 runs (164 atoms): 2,013 to 4,847 s each on 4 vCPUs (AMD EPYC, Intel Xeon).", "r²SCAN relaxation, 128 runs (164 atoms): 104 to 1,006 s each on 16 vCPUs (AMD EPYC, Intel Xeon).", "HSE06 single point, 4 runs (164 atoms): 482 to 941 s each on 16 vCPUs (AMD EPYC, Intel Xeon)."]}